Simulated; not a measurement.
{"formula": "Na2ZnS2", "space_group": "Ibam", "property": "lattice thermal conductivity", "of": {"temperature_K": 600}, "method": {"name": "the phonons' Boltzmann equation with three-phonon, four-phonon and isotope scattering, and wave-like tunnelling between branches, on forces from r²SCAN", "program": "The DFT code, phono3py 4.13 and FourPhonon 1.3, with our own scripts for the force constants", "known_error": "In our tests near 300 K, some in PBEsol, crystals that were too anharmonic for this method or had imaginary modes came out at 0.3 to 4 times the measured value."}, "notes": ["The crystal is taken as perfectly ordered, and any mixing of its elements on one kind of site, as in a solid solution, would usually lower the conductivity, and greatly if their masses differ widely.", "Wavevectors q are in the reciprocal axes of the conventional cell. After ≡ comes the shortest equivalent one.", "The remaining notes are on the crystal's structure and ground state.", "The gap in r²SCAN is typically 20 to 30% too narrow, by our tests."], "caution": "Some of these results are doubtful; see the notes after them.", "structure": {"cell": {"a": 6.377, "b": 11.155, "c": 5.863}, "sites": [["Na", "8j", 0.1532, 0.3578, 0], ["Zn", "4a", 0, 0, 0.25], ["S", "8j", 0.2136, 0.1116, 0]], "relaxed_in": "r²SCAN", "starting_structure": "a calculated one from the Materials Project"}, "values": {"conductivity_W_per_m_K": null}, "ground_state": {"method": "r²SCAN", "program": "dft", "energy_above_hull_meV_per_atom": 10, "magnetic_order": "none"}, "notes_on_the_results": {"notes": ["The conductivity isn't settled, since in displacements as large as thermal motion's at 600 K the cubic forces are 36.5% of the harmonic ones, and we trust force constants of the lattice at rest only up to 30%. The fitted force constants give no imaginary phonon.", "Its phonons' widths are on average 16.5% of their frequencies, counting none as over 100%, where we trust this perturbation theory only up to 8%. Without four-phonon scattering, whose calculated rates are unsure once they are so high, the mean width would be 9.7%. The solution itself came to 0.79 W/(m K), as a mean over directions. That and the figures below may be far off, and count as no values. In our tests, crystals that were too anharmonic mostly came out at 0.4 to 0.9 times their measured conductivities, but CuI at 4 times. The force constants were fitted to the forces in 128 randomly displaced supercells, with Born charges found by perturbation theory with r²SCAN.", "By direction, the solution came to 0.96 W/(m K) along a, 0.71 along b and 0.70 along c.", "The heat capacity is 1.95 MJ/(m³ K). In displacements as large as classical thermal motion's, the cubic forces are 36% of the harmonic ones. The strongest bonds set that figure, which says little of a loosely held atom. Over all the modes, most of which carry little heat, the phonons' widths are on average 16.5% of their frequencies, and would be 9.7% without four-phonon scattering. Four-phonon collisions make 31% of the scattering of those that carry the heat.", "Half of the heat is carried by phonons below 40 cm⁻¹, and nine tenths below 175, in a spectrum that reaches 333. Half is carried by free paths of over 5.3 nm, in modes that hold 0.62% of the heat capacity. Half is carried by phonons that are faster than 2.2 km/s, and half by those that live longer than 2.4 ps. These medians follow whichever modes still carry the heat, so more scattering can raise them.", "By frequency, in steps of 25 cm⁻¹ from zero, the shares of the heat are 26, 35, 13, 5, 6, 4, 2, 3, 1 and 2%, with 4% above 250. By branch, counted from the lowest at each wavevector, the first 6 carry 27, 23, 24, 1, 2 and 2%, and the other 24 together 21%.", "These are the 8 modes with the largest shares of the heat on this mesh of 990 wavevectors, each with its number of equivalent wavevectors, its frequency, speed and lifetime, and their joint share: branch 2 at q = (0, 1/5, 0), ×2, 15 cm⁻¹, 2.4 km/s, 50 ps, 4.9%; branch 1 at q = (1/9, 0, 0), ×2, 15 cm⁻¹, 2.4 km/s, 44 ps, 4.3%; branch 3 at q = (1/9, 1/5, 0), ×4, 39 cm⁻¹, 4.3 km/s, 6.2 ps, 3.2%; branch 3 at q = (1/9, 0, 0), ×2, 25 cm⁻¹, 4.3 km/s, 10 ps, 3.1%; branch 1 at q = (0, 1/5, 0), ×2, 14 cm⁻¹, 2.3 km/s, 30 ps, 2.6%; branch 3 at q = (1/9, 1/5, 1/11), ×8, 44 cm⁻¹, 4.1 km/s, 3.0 ps, 2.5%; branch 2 at q = (1/9, 0, 1/11), ×4, 19 cm⁻¹, 2.4 km/s, 16 ps, 2.5%; branch 3 at q = (0, 1/5, 1/11), ×4, 34 cm⁻¹, 4.1 km/s, 4.7 ps, 2.2%. The modes nearest Γ also stand for the longer waves that the mesh misses, so their shares, and those of the lowest frequencies, depend on the mesh. The four-phonon rates are sampled at random, so the lifetime and share of a mode that is scattered mostly that way can be far off.", "It would be 32% higher without four-phonon scattering, the same with one isotope of each element, and the same by relaxation times, which treat every collision as resisting the flow. Tunnelling between modes gives 40% of it, or 0.32 W/(m K), which is left out of the shares of the heat above. Our own correction for the longest sound waves, which phono3py's mesh samples poorly, gives 9% of the conductivity. In grains of 100 nm, whose walls scatter every phonon, it is 0.72 W/(m K), or 91% as much. That includes 0.32 W/(m K) of tunnelling, which was calculated again with the walls' scattering added to the modes' widths. Of the heat in those grains, tunnelling aside, half is carried below 46 cm⁻¹ and nine tenths below 186, and the lowest three branches carry 68%. With tunnelling, the conductivity within such a grain is 0.87 W/(m K) along a, 0.62 along b and 0.67 along c. Tunnelling isn't calculated again for the mean values without four-phonon scattering and with one isotope of each element, but is held at 0.32 W/(m K).", "By the fitted force constants, the lowest optical mode at Γ is 78 cm⁻¹, moving the atoms mostly along c, with 83% of its kinetic energy on Na and 16% on Zn; and the lowest mode of the waves that double the cell, at the zone-boundary point q = (0, 0, 1) ≡ (0, 1, 0), is 47 cm⁻¹, moving the atoms mostly along c, with 44% of its kinetic energy on Zn, 34% on S and 22% on Na. A mode can be low because its atoms are heavy, so these shares needn't show which atom is held most loosely.", "At 600 K its phonons are strongly damped. Heat then also shifts their frequencies, which is left out, and can change the value by a third or more.", "A separate calculation of its harmonic spectrum, by frozen waves, found no imaginary mode at its own wavevectors."]}, "run_times": {"this_property": ["Drawing of randomly displaced supercells: 1 s on 4 vCPUs (AMD EPYC).", "r²SCAN single point, 94 runs: from 6 s (30 atoms, 18 k-points) to 15 s (50 atoms, 12 k-points) on 16 vCPUs (AMD EPYC), summing to 15 min.", "r²SCAN single point, 38 runs: from 6 s (30 atoms, 9 k-points) to 22 s (30 atoms, 12 k-points) on 4 vCPUs (AMD EPYC), summing to 9.2 min.", "r²SCAN DFPT permittivity and Born charges with their ground state (10 atoms, 48 k-points, further k-points of its own for the field's response): 11 s on 16 vCPUs (AMD EPYC).", "phono3py and FourPhonon, phonon Boltzmann transport with three-phonon scattering and randomly sampled four-phonon processes, after a fit of force constants to given forces (10 atoms, 990 three-phonon q-points): 4.5 min on 16 vCPUs (AMD EPYC).", "Together these used 5.9 vCPU-hours."]}}